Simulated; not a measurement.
{"formula": "Ag3PSe4", "space_group": "P-43n", "property": "lattice thermal conductivity", "of": {"temperature_K": 300}, "method": {"name": "harmonic phonons by finite displacements in r²SCAN", "program": "Our DFT code for the forces and phonopy 4.13 for the interpolation, with our own scripts for the force constants and sums", "known_error": "In our tests of r²SCAN, 11 of 136 crystals with a measured structure had an imaginary mode, and in 7 crystals whose lowest mode was at 20i to 73i cm⁻¹, VASP's lay within 9 cm⁻¹ of it."}, "notes": ["The remaining notes are on the crystal's structure and ground state.", "r²SCAN puts Cu's and Ag's filled d levels too high, so such a compound's gap is typically 0.6 to 1.1 eV too narrow, and can close."], "caution": "Some of these results are doubtful; see the notes after them.", "values": {"conductivity_W_per_m_K": null}, "structure": {"cell": {"a": 7.259}, "sites": [["Ag", "6c", 0.25, 0.5, 0], ["P", "2a", 0, 0, 0], ["Se", "8e", 0.1773, 0.1773, 0.1773]], "relaxed_in": "r²SCAN", "starting_structure": "a calculated one from the Open Quantum Materials Database"}, "ground_state": {"method": "r²SCAN", "program": "our DFT code", "energy_above_hull_meV_per_atom": 31, "magnetic_order": "none"}, "notes_on_the_results": {"notes": ["No conductivity was calculated, since the Boltzmann equation needs every phonon to be real.", "There are imaginary modes at 3 of the 4 wavevectors that were calculated. The lowest calculated mode is 19i cm⁻¹ at Γ. It has 100% of its kinetic energy on Ag. Ag moves furthest. So the crystal would probably distort at 0 K, unless zero-point motion prevents it. Heat can make such a structure stable, which harmonic phonons can't show.", "The remaining notes are on the crystal's structure and ground state.", "Another structure of this formula, one from the Materials Project in space group Pmn2_1, lies 28 meV per atom below the crystal."]}, "run_times": {"this_property": ["Our DFT code, r²SCAN single point (16 atoms, 128 k-points): 39 s on 4 vCPUs (AMD EPYC).", "Our DFT code, r²SCAN single point, 22 runs: from 33 s (16 atoms, 128 k-points) to 1.7 min (32 atoms, 64 k-points) on 16 vCPUs (AMD EPYC), summing to 25 min.", "Our DFT code, r²SCAN DFPT permittivity and Born charges with their ground state (16 atoms, 5×5×5 k-mesh, further k-points of its own for the field's response): 1.9 min on 16 vCPUs (AMD EPYC).", "phonopy, phonon spectrum and thermal properties from given force constants (16 atoms): 2 s on 4 vCPUs (Intel Xeon).", "phonopy, phonon density of states from given force constants (16 atoms): 1 s on 4 vCPUs (Intel Xeon).", "Together these used 7.3 vCPU-hours."]}}